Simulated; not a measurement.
{"formula": "CaIrP", "space_group": "Pmc2_1", "property": "orbital make-up of the electronic states", "method": {"name": "r²SCAN, with Löwdin's projections of the states", "program": "our DFT code", "known_error": "In our tests on 61 crystals, our DFT code and VASP agreed within 0.05 eV on a centre and 1 point on a share nine times in ten, but another choice of orbitals often changes a share by 10 to 60% of itself, and typically moves a centre by 0.1 eV, or by 0.3 for an early metal's d and 0.7 for a metal's p."}, "notes": ["Our DFT code projects the states on free atoms' orbitals, made orthogonal by Löwdin's method, and our own script averages over energy, so counts and shares are approximate.", "A shell's centre is the mean energy of the middle 80% of its filled states, over all its element's atoms, and its marks are the means around their 10% and 90% points. Its count includes its share of the bonds, so a formally empty shell has one too.", "Energies are from the Fermi level, and states are counted down to −12 eV, or −17 for P 3p. A shell may have gaps between its marks, so its centre is a mean and needn't be a level. Weight in a distant band can pull a mark far out, and the centre too.", "Densities of states are of both spins, and are converged to about 5%, except beside narrow peaks and in dips. Those at the Fermi level are averaged over about 0.1 eV, so beside a steep edge they take in its tail.", "The rest of the states lies in shells that aren't named, such as most elements' outer s, or in no orbital, as between the atoms. Most metals' empty p shells aren't projected on, so their neighbours' counts and shares take in part of that weight.", "The empty d shell of Ca is projected on for the shares, and not for the counts.", "The d shell of Ca is wide enough to take in part of the neighbours' states, so its weight at the Fermi level can be too high.", "These states are calculated without spin–orbit coupling, which would split Ir 5d."], "values": {"filled_shells": {"Ir 5d": {"electrons_per_atom": 8.2, "centre_eV": -2.88, "lower_mark_eV": -5.5, "upper_mark_eV": -1.1}, "P 3p": {"electrons_per_atom": 3.9, "centre_eV": -4.08, "lower_mark_eV": -6.3, "upper_mark_eV": -0.8}}, "states_at_the_fermi_level_per_eV_per_atom": 0.51, "mean_states_per_eV_per_atom_in_ranges_from_the_fermi_level": {"−1.5 to 0 eV": 0.53, "−0.3 to 0 eV": 0.56, "0 to 0.3 eV": 0.57, "0 to 1.5 eV": 0.3}, "shares_at_the_fermi_level_percent": {"Ir 5d": 39, "P 3p": 31, "Ca 3d": 15, "the rest": 14}, "states_at_the_fermi_level_per_eV_per_atom_of_its_element": {"Ca 3d": 0.23, "Ir 5d": 0.59, "P 3p": 0.48}}, "structure": {"cell": {"a": 4.406, "b": 8.091, "c": 6.523}, "sites": [["Ca", "2a", 0, 0.0944, 0], ["Ca", "2a", 0, 0.3705, 0.4496], ["Ir", "2b", 0.5, 0.1537, 0.6878], ["Ir", "2b", 0.5, 0.3396, 0.0846], ["P", "2b", 0.5, 0.1202, 0.3277], ["P", "2b", 0.5, 0.4224, 0.7576]], "relaxed_in": "r²SCAN", "starting_structure": "a calculated one from the Alexandria database"}, "ground_state": {"method": "r²SCAN", "program": "our DFT code", "energy_above_hull_meV_per_atom": 60, "magnetic_order": "none"}, "notes_on_the_results": {"notes": ["Within 1.5 eV of the Fermi level the density of states, per eV and atom and averaged over about 0.1 eV, is highest (0.81) at −1.35 eV. Within 1.5 eV of the Fermi level it is lowest (0.13) at +0.80 eV.", "The remaining notes are on the crystal's structure and ground state.", "The crystal lies 60 meV per atom above another structure of this formula, one built by analogy with a form of SrIrP, in space group P2_13."]}, "run_times": {"this_property": ["Our DFT code, r²SCAN single point with density of states, 2 runs (12 atoms, 240 k-points, 1,200-point k-mesh for the density of states): 84 to 98 s each on 16 vCPUs (Intel Xeon).", "Of these, the runs added for the analysis of the shells (methods run: r²SCAN) used 26 vCPU-minutes.", "Of these, the runs added for the analysis of the Fermi level (methods run: r²SCAN) used 22 vCPU-minutes.", "A calculation may also rest on runs that weren't added for it."]}}